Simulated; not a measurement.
{"material": "amorphous Y₀.₆Dy₀.₄O₁.₅ on 4H-SiC", "family": "amorphous insulators on GaN and silicon carbide", "design": {"channel": "4H-SiC", "host": "Y", "guest": "Dy", "share": 0.4, "nitrogen": 0}, "what": "one periodic stack of amorphous Y₀.₆Dy₀.₄O₁.₅ and 4H-SiC(0001), with two interfaces", "formula": "Dy15Y23C120H24O69Si120", "method": "Quenched from the melt with the learned potential PET-MAD, and partly relaxed in r²SCAN (our DFT code) with the channel's inner planes held. The barriers use this stack's line-up, HSE06 edges for the channel, and dielectric-dependent PBE0 edges for the vibrating glass. The channel is two mirrored halves, whose backs are capped with hydrogen and face each other across a gap.", "check_against_measurements": {"summary": "Barriers for holes were compared with 18 photoemission values from three groups, mostly of simple oxides on GaN. A change of insulator within one group's values was 0.63 eV off, against 1.03 eV for predicting no change, but among the metal oxides alone it was hardly better than predicting no change. Barriers for electrons failed the same check (1.6 eV off, no better than no change), and oxynitrides, the interface's own dipole and the other properties are unchecked.", "properties": {"barrier for holes": {"bar": "missed, with an error in a change of 0.63 eV, where 0.5 was allowed and predicting no change gives 1.03", "least_change_taken_as_resolved": "0.65 eV"}}, "failed": {"barrier for electrons": "an error in a change of 1.63 eV, against a bar of 0.50 and 1.60 for predicting no change"}}, "known_limit": "Against 12 measured cases on GaN and SiC, ten of this method's conduction edges were within about 0.8 eV, as often high as low. MgO's was about 3 eV too low, and that of an oxide of Al and Ti 1.5 eV too high. So a change in the barrier for electrons between insulators was no better than predicting none. Where our DFT code holds a lanthanide's 4f shell in the core, it uses pslibrary's PAW files with an added f projector. That projector was set by agreement with VASP, so a repeat in VASP isn't wholly independent.", "caveats": ["The learned potential treated Dy as Y. DFT has Dy with its 4f shell in the core, so the edges leave out any 4f levels.", "By our own rule, a cell is partly crystallised if its cations' strongest Bragg peak is over half a perfect crystal's. Glassy ones have 0.15 to 0.4 of it, and some lie between.", "The hybrid's gaps of these glasses can miss those of real films by about 2 eV either way. Silica's is 9.9 eV against a measured 8.9 (Afanas'ev and Stesmans, 2000), and MgO's barriers on GaN are 2.3 eV for holes and 0.1 for electrons, against a measured 1.2 and 2.8 (Supardan and colleagues, 2019)."], "caution": "Some of these results are doubtful; see the notes after them.", "quench_ps": 13.8, "partly_crystallised": false, "strongest_bragg_peak_of_the_cations": 0.342, "barriers_ev": {"electrons": 0.196, "holes": 2.168}, "r2scan_gap_at_one_k_point_ev": 1.246, "largest_force_left_ev_angstrom": 0.091, "structure_from_learned_potential": {"lattice_angstrom": [[9.228, 5.328, 0.0], [-9.228, 5.328, 0.0], [0.0, 0.0, 45.144]], "sites_fractional": [["Si", 0.0033, 0.5043, 0.6079], ["Si", 0.1624, 0.8365, 0.6054], ["Si", 0.9936, 0.0005, 0.6082], ["Si", 0.1601, 0.3303, 0.6072], ["Si", 0.3327, 0.6635, 0.6064], ["Si", 0.3266, 0.1641, 0.6082], ["Si", 0.4983, 0.4981, 0.6093], ["Si", 0.6596, 0.8333, 0.6077], ["Si", 0.488, 0.9947, 0.6067], ["Si", 0.6674, 0.3334, 0.608], ["Si", 0.8302, 0.6657, 0.609], ["Si", 0.8238, 0.1646, 0.607], ["C", 0.1676, 0.6692, 0.5931], ["C", 0.328, 0.0016, 0.5921], ["C", 0.1614, 0.1646, 0.5936], ["C", 0.3312, 0.4958, 0.5937], ["C", 0.4955, 0.8319, 0.5927], ["C", 0.4978, 0.3321, 0.595], ["C", 0.663, 0.6656, 0.5947], ["C", 0.8282, 0.9993, 0.5937], ["C", 0.6586, 0.1639, 0.5934], ["C", 0.8334, 0.5011, 0.5941], ["C", 0.9931, 0.8332, 0.5937], ["C", 0.9948, 0.3328, 0.5937], ["Si", 0.1669, 0.667, 0.5512], ["Si", 0.3327, 0.0007, 0.5509], ["Si", 0.1657, 0.166, 0.5516], ["Si", 0.3334, 0.4991, 0.5516], ["Si", 0.4993, 0.8331, 0.5511], ["Si", 0.4996, 0.3332, 0.5521], ["Si", 0.6659, 0.6662, 0.5521], ["Si", 0.8326, 0.9998, 0.5516], ["Si", 0.6652, 0.1663, 0.5514], ["Si", 0.8334, 0.5003, 0.5519], ["Si", 0.9982, 0.8333, 0.5515], ["Si", 0.9989, 0.3333, 0.5516], ["C", 0.1667, 0.5, 0.5374], ["C", 0.3333, 0.8333, 0.5374], ["C", 0.1667, 1.0, 0.5374], ["C", 0.3333, 0.3333, 0.5374], ["C", 0.5, 0.6667, 0.5374], ["C", 0.5, 0.1667, 0.5374], ["C", 0.6667, 0.5, 0.5374], ["C", 0.8333, 0.8333, 0.5374], ["C", 0.6667, 1.0, 0.5374], ["C", 0.8333, 0.3333, 0.5374], ["C", 0.0, 0.6667, 0.5374], ["C", 0.0, 0.1667, 0.5374], ["Si", 0.1667, 0.5, 0.4955], ["Si", 0.3333, 0.8333, 0.4955], ["Si", 0.1667, 1.0, 0.4955], ["Si", 0.3333, 0.3333, 0.4955], ["Si", 0.5, 0.6667, 0.4955], ["Si", 0.5, 0.1667, 0.4955], ["Si", 0.6667, 0.5, 0.4955], ["Si", 0.8333, 0.8333, 0.4955], ["Si", 0.6667, 1.0, 0.4955], ["Si", 0.8333, 0.3333, 0.4955], ["Si", 0.0, 0.6667, 0.4955], ["Si", 0.0, 0.1667, 0.4955], ["C", 0.1667, 0.6667, 0.4815], ["C", 0.3333, 0.0, 0.4815], ["C", 0.1667, 0.1667, 0.4815], ["C", 0.3333, 0.5, 0.4815], ["C", 0.5, 0.8333, 0.4815], ["C", 0.5, 0.3333, 0.4815], ["C", 0.6667, 0.6667, 0.4815], ["C", 0.8333, 0.0, 0.4815], ["C", 0.6667, 0.1667, 0.4815], ["C", 0.8333, 0.5, 0.4815], ["C", 0.0, 0.8333, 0.4815], ["C", 0.0, 0.3333, 0.4815], ["Si", 0.1667, 0.6667, 0.4397], ["Si", 0.3333, 0.0, 0.4397], ["Si", 0.1667, 0.1667, 0.4397], ["Si", 0.3333, 0.5, 0.4397], ["Si", 0.5, 0.8333, 0.4397], ["Si", 0.5, 0.3333, 0.4397], ["Si", 0.6667, 0.6667, 0.4397], ["Si", 0.8333, 0.0, 0.4397], ["Si", 0.6667, 0.1667, 0.4397], ["Si", 0.8333, 0.5, 0.4397], ["Si", 0.0, 0.8333, 0.4397], ["Si", 0.0, 0.3333, 0.4397], ["C", 1.0, 0.5, 0.4259], ["C", 0.1667, 0.8333, 0.4259], ["C", 0.0, 0.0, 0.4259], ["C", 0.1667, 0.3333, 0.4259], ["C", 0.3333, 0.6667, 0.4259], ["C", 0.3333, 0.1667, 0.4259], ["C", 0.5, 0.5, 0.4259], ["C", 0.6667, 0.8333, 0.4259], ["C", 0.5, 1.0, 0.4259], ["C", 0.6667, 0.3333, 0.4259], ["C", 0.8333, 0.6667, 0.4259], ["C", 0.8333, 0.1667, 0.4259], ["Si", 1.0, 0.5, 0.3839], ["Si", 0.1667, 0.8333, 0.3839], ["Si", 0.0, 0.0, 0.3839], ["Si", 0.1667, 0.3333, 0.3839], ["Si", 0.3333, 0.6667, 0.3839], ["Si", 0.3333, 0.1667, 0.3839], ["Si", 0.5, 0.5, 0.3839], ["Si", 0.6667, 0.8333, 0.3839], ["Si", 0.5, 1.0, 0.3839], ["Si", 0.6667, 0.3333, 0.3839], ["Si", 0.8333, 0.6667, 0.3839], ["Si", 0.8333, 0.1667, 0.3839], ["C", 0.1667, 0.6667, 0.37], ["C", 0.3333, 0.0, 0.37], ["C", 0.1667, 0.1667, 0.37], ["C", 0.3333, 0.5, 0.37], ["C", 0.5, 0.8333, 0.37], ["C", 0.5, 0.3333, 0.37], ["C", 0.6667, 0.6667, 0.37], ["C", 0.8333, 0.0, 0.37], ["C", 0.6667, 0.1667, 0.37], ["C", 0.8333, 0.5, 0.37], ["C", 0.0, 0.8333, 0.37], ["C", 0.0, 0.3333, 0.37], ["H", 0.1667, 0.6667, 0.3463], ["H", 0.3333, 0.0, 0.3463], ["H", 0.1667, 0.1667, 0.3463], ["H", 0.3333, 0.5, 0.3463], ["H", 0.5, 0.8333, 0.3463], ["H", 0.5, 0.3333, 0.3463], ["H", 0.6667, 0.6667, 0.3463], ["H", 0.8333, 0.0, 0.3463], ["H", 0.6667, 0.1667, 0.3463], ["H", 0.8333, 0.5, 0.3463], ["H", 0.0, 0.8333, 0.3463], ["H", 0.0, 0.3333, 0.3463], ["Si", 0.0029, 0.502, 0.0036], ["Si", 0.1748, 0.8365, 0.9992], ["Si", 0.0058, 0.0038, 0.9983], ["Si", 0.1679, 0.3328, 0.9992], ["Si", 0.3382, 0.6672, 0.0], ["Si", 0.3386, 0.1731, 1.0], ["Si", 0.5034, 0.5043, 0.9988], ["Si", 0.6671, 0.8372, 0.9985], ["Si", 0.5058, 0.0061, 0.0002], ["Si", 0.6688, 0.339, 0.0009], ["Si", 0.8407, 0.6697, 0.999], ["Si", 0.8335, 0.1707, 0.9987], ["C", 0.1717, 0.6694, 0.0141], ["C", 0.3373, 0.0034, 0.0139], ["C", 0.1686, 0.1687, 0.014], ["C", 0.3345, 0.4999, 0.0138], ["C", 0.5018, 0.8359, 0.014], ["C", 0.503, 0.339, 0.0145], ["C", 0.6723, 0.6711, 0.0129], ["C", 0.8364, 0.0035, 0.0125], ["C", 0.6702, 0.1714, 0.0145], ["C", 0.8373, 0.5042, 0.0149], ["C", 0.0064, 0.8367, 0.0129], ["C", 0.0019, 0.3341, 0.0138], ["Si", 0.1675, 0.6673, 0.0561], ["Si", 0.3338, 0.0006, 0.0555], ["Si", 0.1669, 0.1669, 0.0554], ["Si", 0.3337, 0.4996, 0.0554], ["Si", 0.5005, 0.8337, 0.0555], ["Si", 0.5001, 0.3344, 0.0557], ["Si", 0.6677, 0.6675, 0.0549], ["Si", 0.8338, 0.0004, 0.0548], ["Si", 0.6671, 0.1671, 0.0557], ["Si", 0.8338, 0.5008, 0.0563], ["Si", 0.0011, 0.8344, 0.0551], ["Si", 0.0001, 0.333, 0.0558], ["C", 0.1667, 0.5, 0.0696], ["C", 0.3333, 0.8333, 0.0696], ["C", 0.1667, 1.0, 0.0696], ["C", 0.3333, 0.3333, 0.0696], ["C", 0.5, 0.6667, 0.0696], ["C", 0.5, 0.1667, 0.0696], ["C", 0.6667, 0.5, 0.0696], ["C", 0.8333, 0.8333, 0.0696], ["C", 0.6667, 1.0, 0.0696], ["C", 0.8333, 0.3333, 0.0696], ["C", 0.0, 0.6667, 0.0696], ["C", 0.0, 0.1667, 0.0696], ["Si", 0.1667, 0.5, 0.1115], ["Si", 0.3333, 0.8333, 0.1115], ["Si", 0.1667, 1.0, 0.1115], ["Si", 0.3333, 0.3333, 0.1115], ["Si", 0.5, 0.6667, 0.1115], ["Si", 0.5, 0.1667, 0.1115], ["Si", 0.6667, 0.5, 0.1115], ["Si", 0.8333, 0.8333, 0.1115], ["Si", 0.6667, 1.0, 0.1115], ["Si", 0.8333, 0.3333, 0.1115], ["Si", 0.0, 0.6667, 0.1115], ["Si", 0.0, 0.1667, 0.1115], ["C", 0.1667, 0.6667, 0.1255], ["C", 0.3333, 0.0, 0.1255], ["C", 0.1667, 0.1667, 0.1255], ["C", 0.3333, 0.5, 0.1255], ["C", 0.5, 0.8333, 0.1255], ["C", 0.5, 0.3333, 0.1255], ["C", 0.6667, 0.6667, 0.1255], ["C", 0.8333, 0.0, 0.1255], ["C", 0.6667, 0.1667, 0.1255], ["C", 0.8333, 0.5, 0.1255], ["C", 0.0, 0.8333, 0.1255], ["C", 0.0, 0.3333, 0.1255], ["Si", 0.1667, 0.6667, 0.1673], ["Si", 0.3333, 0.0, 0.1673], ["Si", 0.1667, 0.1667, 0.1673], ["Si", 0.3333, 0.5, 0.1673], ["Si", 0.5, 0.8333, 0.1673], ["Si", 0.5, 0.3333, 0.1673], ["Si", 0.6667, 0.6667, 0.1673], ["Si", 0.8333, 0.0, 0.1673], ["Si", 0.6667, 0.1667, 0.1673], ["Si", 0.8333, 0.5, 0.1673], ["Si", 0.0, 0.8333, 0.1673], ["Si", 0.0, 0.3333, 0.1673], ["C", 1.0, 0.5, 0.1811], ["C", 0.1667, 0.8333, 0.1811], ["C", 0.0, 0.0, 0.1811], ["C", 0.1667, 0.3333, 0.1811], ["C", 0.3333, 0.6667, 0.1811], ["C", 0.3333, 0.1667, 0.1811], ["C", 0.5, 0.5, 0.1811], ["C", 0.6667, 0.8333, 0.1811], ["C", 0.5, 1.0, 0.1811], ["C", 0.6667, 0.3333, 0.1811], ["C", 0.8333, 0.6667, 0.1811], ["C", 0.8333, 0.1667, 0.1811], ["Si", 1.0, 0.5, 0.2231], ["Si", 0.1667, 0.8333, 0.2231], ["Si", 0.0, 0.0, 0.2231], ["Si", 0.1667, 0.3333, 0.2231], ["Si", 0.3333, 0.6667, 0.2231], ["Si", 0.3333, 0.1667, 0.2231], ["Si", 0.5, 0.5, 0.2231], ["Si", 0.6667, 0.8333, 0.2231], ["Si", 0.5, 1.0, 0.2231], ["Si", 0.6667, 0.3333, 0.2231], ["Si", 0.8333, 0.6667, 0.2231], ["Si", 0.8333, 0.1667, 0.2231], ["C", 0.1667, 0.6667, 0.2371], ["C", 0.3333, 0.0, 0.2371], ["C", 0.1667, 0.1667, 0.2371], ["C", 0.3333, 0.5, 0.2371], ["C", 0.5, 0.8333, 0.2371], ["C", 0.5, 0.3333, 0.2371], ["C", 0.6667, 0.6667, 0.2371], ["C", 0.8333, 0.0, 0.2371], ["C", 0.6667, 0.1667, 0.2371], ["C", 0.8333, 0.5, 0.2371], ["C", 0.0, 0.8333, 0.2371], ["C", 0.0, 0.3333, 0.2371], ["H", 0.1667, 0.6667, 0.2608], ["H", 0.3333, 0.0, 0.2608], ["H", 0.1667, 0.1667, 0.2608], ["H", 0.3333, 0.5, 0.2608], ["H", 0.5, 0.8333, 0.2608], ["H", 0.5, 0.3333, 0.2608], ["H", 0.6667, 0.6667, 0.2608], ["H", 0.8333, 0.0, 0.2608], ["H", 0.6667, 0.1667, 0.2608], ["H", 0.8333, 0.5, 0.2608], ["H", 0.0, 0.8333, 0.2608], ["H", 0.0, 0.3333, 0.2608], ["O", 0.0459, 0.8025, 0.9078], ["Y", 0.9679, 0.1783, 0.674], ["O", 0.5017, 0.5182, 0.9631], ["O", 0.1405, 0.1096, 0.8993], ["O", 0.0444, 0.7304, 0.6943], ["O", 0.7828, 0.7249, 0.7523], ["O", 0.3371, 0.6636, 0.964], ["Y", 0.9952, 0.9023, 0.8729], ["Dy", 0.5621, 0.9295, 0.7989], ["O", 0.6791, 0.3385, 0.6446], ["Y", 0.4268, 0.0393, 0.8613], ["Y", 0.2203, 0.8881, 0.8024], ["Y", 0.1906, 0.2701, 0.8629], ["O", 0.0171, 0.0097, 0.9622], ["O", 0.4242, 0.0514, 0.9104], ["O", 0.9803, 0.1759, 0.7545], ["O", 0.6149, 0.0175, 0.7535], ["O", 0.5761, 0.2965, 0.7638], ["O", 0.0124, 0.9568, 0.7207], ["O", 0.023, 0.5232, 0.644], ["O", 0.9852, 0.7282, 0.7962], ["Dy", 0.3861, 0.7225, 0.7373], ["O", 0.0998, 0.4606, 0.8388], ["Y", 0.1289, 0.9719, 0.6758], ["O", 0.3408, 0.1772, 0.9647], ["O", 0.2012, 0.9631, 0.8473], ["O", 0.6689, 0.4882, 0.7005], ["Y", 0.9671, 0.1383, 0.928], ["Y", 0.6171, 0.0171, 0.6762], ["O", 0.2525, 0.824, 0.7554], ["Dy", 0.8666, 0.5009, 0.6763], ["O", 0.4831, 0.2727, 0.849], ["Y", 0.315, 0.4827, 0.6747], ["O", 0.8337, 0.1812, 0.9626], ["O", 0.1852, 0.5356, 0.7729], ["O", 0.8474, 0.2943, 0.7901], ["O", 0.3809, 0.5101, 0.8501], ["Dy", 0.2945, 0.6474, 0.8642], ["Y", 0.0736, 0.4145, 0.733], ["Dy", 0.5807, 0.5125, 0.7439], ["Dy", 0.5846, 0.5169, 0.8597], ["O", 0.3175, 0.1579, 0.6447], ["O", 0.6474, 0.8335, 0.6439], ["O", 0.7894, 0.9469, 0.7964], ["O", 0.161, 0.3014, 0.7028], ["O", 0.1161, 0.3543, 0.8991], ["O", 0.8503, 0.4317, 0.9108], ["O", 0.5916, 0.1783, 0.7037], ["Y", 0.4128, 0.044, 0.7377], ["O", 0.9595, 0.1076, 0.8525], ["O", 0.5835, 0.5055, 0.8066], ["Dy", 0.6656, 0.282, 0.8154], ["O", 0.6768, 0.3537, 0.9658], ["O", 0.3117, 0.1275, 0.7061], ["O", 0.4622, 0.9754, 0.6424], ["Y", 0.0171, 0.6251, 0.933], ["Y", 0.3141, 0.4875, 0.9326], ["Dy", 0.7464, 0.2729, 0.7416], ["Y", 0.4161, 0.8478, 0.9299], ["O", 0.4871, 0.8559, 0.8822], ["O", 0.8261, 0.6619, 0.6457], ["O", 0.1512, 0.326, 0.6435], ["O", 0.829, 0.9067, 0.9066], ["Y", 0.7233, 0.9603, 0.8705], ["O", 0.2274, 0.6478, 0.9111], ["O", 0.3569, 0.3838, 0.7614], ["Y", 0.6868, 0.7087, 0.6758], ["O", 0.2383, 0.0623, 0.7716], ["O", 0.1865, 0.8291, 0.9629], ["O", 0.3347, 0.6504, 0.6428], ["O", 0.5039, 0.6226, 0.7093], ["O", 0.4138, 0.8818, 0.703], ["Y", 0.501, 0.2815, 0.6755], ["O", 0.8063, 0.1566, 0.6431], ["O", 0.1987, 0.2698, 0.8129], ["O", 0.8523, 0.6654, 0.9629], ["Dy", 0.6711, 0.2134, 0.9333], ["O", 0.9258, 0.5092, 0.7475], ["Y", 0.2138, 0.0169, 0.9331], ["Dy", 0.916, 0.3521, 0.8739], ["O", 0.1601, 0.8493, 0.6412], ["O", 0.6669, 0.0973, 0.8397], ["Dy", 0.1795, 0.1722, 0.7386], ["O", 0.992, 0.0093, 0.6453], ["Dy", 0.7035, 0.7041, 0.9347], ["Y", 0.7733, 0.7288, 0.8024], ["O", 0.8301, 0.4524, 0.8404], ["O", 0.8924, 0.3157, 0.7008], ["Dy", 0.3415, 0.5198, 0.8], ["O", 0.5004, 0.4963, 0.647], ["O", 0.5121, 0.7168, 0.7771], ["O", 0.7872, 0.1464, 0.9006], ["O", 0.3395, 0.78, 0.8237], ["Dy", 0.0068, 0.7472, 0.7412], ["Y", 0.0014, 0.5239, 0.8012], ["Y", 0.2425, 0.7473, 0.6705], ["O", 0.5184, 0.0164, 0.9643], ["Dy", 0.9589, 0.1737, 0.8049], ["O", 0.769, 0.9579, 0.6964], ["Y", 0.3857, 0.2498, 0.7981], ["Y", 0.8072, 0.9481, 0.7429], ["O", 0.6559, 0.8369, 0.9626], ["O", 0.1561, 0.3276, 0.9631], ["O", 0.7637, 0.7539, 0.8512], ["O", 0.452, 0.0689, 0.8053], ["O", 0.2228, 0.5846, 0.7042], ["O", 0.5242, 0.567, 0.904]]}, "structure_after_r2scan": {"lattice_angstrom": [[9.228, 5.328, 0.0], [-9.228, 5.328, 0.0], [0.0, 0.0, 45.144]], "sites_fractional": [["Si", 0.0023, 0.5016, 0.6075], ["Si", 0.1665, 0.8349, 0.606], ["Si", 0.9952, 0.9985, 0.6076], ["Si", 0.1593, 0.329, 0.6066], ["Si", 0.3338, 0.6626, 0.607], ["Si", 0.3251, 0.1634, 0.6076], ["Si", 0.4992, 0.4973, 0.6082], ["Si", 0.6611, 0.8316, 0.6071], ["Si", 0.4941, 0.0038, 0.6067], ["Si", 0.6694, 0.334, 0.6069], ["Si", 0.8322, 0.6643, 0.6084], ["Si", 0.8239, 0.1621, 0.6067], ["C", 0.1682, 0.6671, 0.5933], ["C", 0.3293, 0.0011, 0.5923], ["C", 0.1612, 0.1643, 0.593], ["C", 0.3314, 0.4954, 0.5936], ["C", 0.4964, 0.8343, 0.5937], ["C", 0.498, 0.3309, 0.5945], ["C", 0.6648, 0.665, 0.5941], ["C", 0.8293, 0.9975, 0.5934], ["C", 0.6626, 0.1662, 0.5924], ["C", 0.8348, 0.5011, 0.5935], ["C", 0.997, 0.8321, 0.5939], ["C", 0.9943, 0.3311, 0.5935], ["Si", 0.1671, 0.6667, 0.5514], ["Si", 0.3328, 0.0004, 0.551], ["Si", 0.1656, 0.1659, 0.5514], ["Si", 0.3332, 0.4989, 0.5515], ["Si", 0.4992, 0.8337, 0.5516], ["Si", 0.4994, 0.3327, 0.5519], ["Si", 0.6664, 0.6661, 0.5518], ["Si", 0.8328, 0.9994, 0.5515], ["Si", 0.6659, 0.1666, 0.5511], ["Si", 0.8338, 0.5003, 0.5516], ["Si", 0.9991, 0.833, 0.5517], ["Si", 0.9986, 0.3328, 0.5515], ["C", 0.1667, 0.5, 0.5374], ["C", 0.3333, 0.8333, 0.5374], ["C", 0.1667, 1.0, 0.5374], ["C", 0.3333, 0.3333, 0.5374], ["C", 0.5, 0.6667, 0.5374], ["C", 0.5, 0.1667, 0.5374], ["C", 0.6667, 0.5, 0.5374], ["C", 0.8333, 0.8333, 0.5374], ["C", 0.6667, 1.0, 0.5374], ["C", 0.8333, 0.3333, 0.5374], ["C", 0.0, 0.6667, 0.5374], ["C", 0.0, 0.1667, 0.5374], ["Si", 0.1667, 0.5, 0.4955], ["Si", 0.3333, 0.8333, 0.4955], ["Si", 0.1667, 1.0, 0.4955], ["Si", 0.3333, 0.3333, 0.4955], ["Si", 0.5, 0.6667, 0.4955], ["Si", 0.5, 0.1667, 0.4955], ["Si", 0.6667, 0.5, 0.4955], ["Si", 0.8333, 0.8333, 0.4955], ["Si", 0.6667, 1.0, 0.4955], ["Si", 0.8333, 0.3333, 0.4955], ["Si", 0.0, 0.6667, 0.4955], ["Si", 0.0, 0.1667, 0.4955], ["C", 0.1667, 0.6667, 0.4815], ["C", 0.3333, 0.0, 0.4815], ["C", 0.1667, 0.1667, 0.4815], ["C", 0.3333, 0.5, 0.4815], ["C", 0.5, 0.8333, 0.4815], ["C", 0.5, 0.3333, 0.4815], ["C", 0.6667, 0.6667, 0.4815], ["C", 0.8333, 0.0, 0.4815], ["C", 0.6667, 0.1667, 0.4815], ["C", 0.8333, 0.5, 0.4815], ["C", 0.0, 0.8333, 0.4815], ["C", 0.0, 0.3333, 0.4815], ["Si", 0.1667, 0.6667, 0.4397], ["Si", 0.3333, 0.0, 0.4397], ["Si", 0.1667, 0.1667, 0.4397], ["Si", 0.3333, 0.5, 0.4397], ["Si", 0.5, 0.8333, 0.4397], ["Si", 0.5, 0.3333, 0.4397], ["Si", 0.6667, 0.6667, 0.4397], ["Si", 0.8333, 0.0, 0.4397], ["Si", 0.6667, 0.1667, 0.4397], ["Si", 0.8333, 0.5, 0.4397], ["Si", 0.0, 0.8333, 0.4397], ["Si", 0.0, 0.3333, 0.4397], ["C", 1.0, 0.5, 0.4259], ["C", 0.1667, 0.8333, 0.4259], ["C", 0.0, 0.0, 0.4259], ["C", 0.1667, 0.3333, 0.4259], ["C", 0.3333, 0.6667, 0.4259], ["C", 0.3333, 0.1667, 0.4259], ["C", 0.5, 0.5, 0.4259], ["C", 0.6667, 0.8333, 0.4259], ["C", 0.5, 1.0, 0.4259], ["C", 0.6667, 0.3333, 0.4259], ["C", 0.8333, 0.6667, 0.4259], ["C", 0.8333, 0.1667, 0.4259], ["Si", 1.0, 0.5, 0.3839], ["Si", 0.1667, 0.8333, 0.3839], ["Si", 0.0, 0.0, 0.3839], ["Si", 0.1667, 0.3333, 0.3839], ["Si", 0.3333, 0.6667, 0.3839], ["Si", 0.3333, 0.1667, 0.3839], ["Si", 0.5, 0.5, 0.3839], ["Si", 0.6667, 0.8333, 0.3839], ["Si", 0.5, 1.0, 0.3839], ["Si", 0.6667, 0.3333, 0.3839], ["Si", 0.8333, 0.6667, 0.3839], ["Si", 0.8333, 0.1667, 0.3839], ["C", 0.1667, 0.6667, 0.37], ["C", 0.3333, 0.0, 0.37], ["C", 0.1667, 0.1667, 0.37], ["C", 0.3333, 0.5, 0.37], ["C", 0.5, 0.8333, 0.37], ["C", 0.5, 0.3333, 0.37], ["C", 0.6667, 0.6667, 0.37], ["C", 0.8333, 0.0, 0.37], ["C", 0.6667, 0.1667, 0.37], ["C", 0.8333, 0.5, 0.37], ["C", 0.0, 0.8333, 0.37], ["C", 0.0, 0.3333, 0.37], ["H", 0.1667, 0.6667, 0.3463], ["H", 0.3333, 0.0, 0.3463], ["H", 0.1667, 0.1667, 0.3463], ["H", 0.3333, 0.5, 0.3463], ["H", 0.5, 0.8333, 0.3463], ["H", 0.5, 0.3333, 0.3463], ["H", 0.6667, 0.6667, 0.3463], ["H", 0.8333, 0.0, 0.3463], ["H", 0.6667, 0.1667, 0.3463], ["H", 0.8333, 0.5, 0.3463], ["H", 0.0, 0.8333, 0.3463], ["H", 0.0, 0.3333, 0.3463], ["Si", 0.0011, 0.4987, 0.0091], ["Si", 0.1731, 0.8355, 0.9995], ["Si", 0.0053, 0.002, 0.9982], ["Si", 0.168, 0.3308, 0.9992], ["Si", 0.3375, 0.6646, 0.9997], ["Si", 0.3381, 0.1716, 0.9996], ["Si", 0.5031, 0.502, 0.9986], ["Si", 0.6658, 0.8349, 0.9981], ["Si", 0.5045, 0.0032, 0.9999], ["Si", 0.6672, 0.3354, 0.0005], ["Si", 0.841, 0.669, 0.999], ["Si", 0.8316, 0.167, 0.9984], ["C", 0.1701, 0.6668, 0.0138], ["C", 0.3368, 0.0019, 0.0136], ["C", 0.1683, 0.1672, 0.0139], ["C", 0.3342, 0.4983, 0.0135], ["C", 0.5006, 0.8335, 0.0136], ["C", 0.5029, 0.3371, 0.0141], ["C", 0.6719, 0.6694, 0.0124], ["C", 0.8354, 0.0013, 0.012], ["C", 0.6694, 0.169, 0.0141], ["C", 0.8357, 0.5019, 0.0148], ["C", 0.0053, 0.8353, 0.013], ["C", 0.0007, 0.3312, 0.0136], ["Si", 0.1678, 0.6674, 0.0567], ["Si", 0.3337, 0.0007, 0.0553], ["Si", 0.1672, 0.1667, 0.0553], ["Si", 0.334, 0.4992, 0.0553], ["Si", 0.5005, 0.8332, 0.0554], ["Si", 0.4998, 0.3337, 0.0555], ["Si", 0.6678, 0.6676, 0.0548], ["Si", 0.8332, 0.9998, 0.0547], ["Si", 0.6665, 0.1663, 0.0556], ["Si", 0.8328, 0.5004, 0.0569], ["Si", 0.001, 0.8346, 0.0551], ["Si", 0.9998, 0.3318, 0.0565], ["C", 0.1667, 0.5, 0.0696], ["C", 0.3333, 0.8333, 0.0696], ["C", 0.1667, 1.0, 0.0696], ["C", 0.3333, 0.3333, 0.0696], ["C", 0.5, 0.6667, 0.0696], ["C", 0.5, 0.1667, 0.0696], ["C", 0.6667, 0.5, 0.0696], ["C", 0.8333, 0.8333, 0.0696], ["C", 0.6667, 1.0, 0.0696], ["C", 0.8333, 0.3333, 0.0696], ["C", 0.0, 0.6667, 0.0696], ["C", 0.0, 0.1667, 0.0696], ["Si", 0.1667, 0.5, 0.1115], ["Si", 0.3333, 0.8333, 0.1115], ["Si", 0.1667, 1.0, 0.1115], ["Si", 0.3333, 0.3333, 0.1115], ["Si", 0.5, 0.6667, 0.1115], ["Si", 0.5, 0.1667, 0.1115], ["Si", 0.6667, 0.5, 0.1115], ["Si", 0.8333, 0.8333, 0.1115], ["Si", 0.6667, 1.0, 0.1115], ["Si", 0.8333, 0.3333, 0.1115], ["Si", 0.0, 0.6667, 0.1115], ["Si", 0.0, 0.1667, 0.1115], ["C", 0.1667, 0.6667, 0.1255], ["C", 0.3333, 0.0, 0.1255], ["C", 0.1667, 0.1667, 0.1255], ["C", 0.3333, 0.5, 0.1255], ["C", 0.5, 0.8333, 0.1255], ["C", 0.5, 0.3333, 0.1255], ["C", 0.6667, 0.6667, 0.1255], ["C", 0.8333, 0.0, 0.1255], ["C", 0.6667, 0.1667, 0.1255], ["C", 0.8333, 0.5, 0.1255], ["C", 0.0, 0.8333, 0.1255], ["C", 0.0, 0.3333, 0.1255], ["Si", 0.1667, 0.6667, 0.1673], ["Si", 0.3333, 0.0, 0.1673], ["Si", 0.1667, 0.1667, 0.1673], ["Si", 0.3333, 0.5, 0.1673], ["Si", 0.5, 0.8333, 0.1673], ["Si", 0.5, 0.3333, 0.1673], ["Si", 0.6667, 0.6667, 0.1673], ["Si", 0.8333, 0.0, 0.1673], ["Si", 0.6667, 0.1667, 0.1673], ["Si", 0.8333, 0.5, 0.1673], ["Si", 0.0, 0.8333, 0.1673], ["Si", 0.0, 0.3333, 0.1673], ["C", 1.0, 0.5, 0.1811], ["C", 0.1667, 0.8333, 0.1811], ["C", 0.0, 0.0, 0.1811], ["C", 0.1667, 0.3333, 0.1811], ["C", 0.3333, 0.6667, 0.1811], ["C", 0.3333, 0.1667, 0.1811], ["C", 0.5, 0.5, 0.1811], ["C", 0.6667, 0.8333, 0.1811], ["C", 0.5, 1.0, 0.1811], ["C", 0.6667, 0.3333, 0.1811], ["C", 0.8333, 0.6667, 0.1811], ["C", 0.8333, 0.1667, 0.1811], ["Si", 1.0, 0.5, 0.2231], ["Si", 0.1667, 0.8333, 0.2231], ["Si", 0.0, 0.0, 0.2231], ["Si", 0.1667, 0.3333, 0.2231], ["Si", 0.3333, 0.6667, 0.2231], ["Si", 0.3333, 0.1667, 0.2231], ["Si", 0.5, 0.5, 0.2231], ["Si", 0.6667, 0.8333, 0.2231], ["Si", 0.5, 1.0, 0.2231], ["Si", 0.6667, 0.3333, 0.2231], ["Si", 0.8333, 0.6667, 0.2231], ["Si", 0.8333, 0.1667, 0.2231], ["C", 0.1667, 0.6667, 0.2371], ["C", 0.3333, 0.0, 0.2371], ["C", 0.1667, 0.1667, 0.2371], ["C", 0.3333, 0.5, 0.2371], ["C", 0.5, 0.8333, 0.2371], ["C", 0.5, 0.3333, 0.2371], ["C", 0.6667, 0.6667, 0.2371], ["C", 0.8333, 0.0, 0.2371], ["C", 0.6667, 0.1667, 0.2371], ["C", 0.8333, 0.5, 0.2371], ["C", 0.0, 0.8333, 0.2371], ["C", 0.0, 0.3333, 0.2371], ["H", 0.1667, 0.6667, 0.2608], ["H", 0.3333, 0.0, 0.2608], ["H", 0.1667, 0.1667, 0.2608], ["H", 0.3333, 0.5, 0.2608], ["H", 0.5, 0.8333, 0.2608], ["H", 0.5, 0.3333, 0.2608], ["H", 0.6667, 0.6667, 0.2608], ["H", 0.8333, 0.0, 0.2608], ["H", 0.6667, 0.1667, 0.2608], ["H", 0.8333, 0.5, 0.2608], ["H", 0.0, 0.8333, 0.2608], ["H", 0.0, 0.3333, 0.2608], ["O", 0.0509, 0.7967, 0.9079], ["Y", 0.964, 0.166, 0.6729], ["O", 0.5018, 0.5153, 0.9627], ["O", 0.1487, 0.103, 0.8987], ["O", 0.0251, 0.703, 0.6938], ["O", 0.784, 0.6941, 0.7522], ["O", 0.3318, 0.6587, 0.9635], ["Y", 0.9961, 0.8916, 0.8724], ["Dy", 0.568, 0.8979, 0.7985], ["O", 0.6834, 0.3402, 0.6431], ["Y", 0.4133, 0.0311, 0.8634], ["Y", 0.2308, 0.8663, 0.8019], ["Y", 0.1869, 0.2608, 0.8623], ["O", 0.0171, 0.0052, 0.962], ["O", 0.4238, 0.0426, 0.9118], ["O", 0.9846, 0.1469, 0.7549], ["O", 0.6103, 0.9997, 0.7557], ["O", 0.5857, 0.2808, 0.7671], ["O", 0.0162, 0.93, 0.7231], ["O", 0.0181, 0.515, 0.6438], ["O", 0.9939, 0.7077, 0.7955], ["Dy", 0.3763, 0.6886, 0.7371], ["O", 0.1041, 0.4409, 0.84], ["Y", 0.1169, 0.9509, 0.6758], ["O", 0.3408, 0.1773, 0.9642], ["O", 0.1962, 0.931, 0.8471], ["O", 0.6512, 0.4453, 0.7001], ["Y", 0.9689, 0.1326, 0.9283], ["Y", 0.607, 0.9762, 0.6751], ["O", 0.2494, 0.7963, 0.7546], ["Dy", 0.8547, 0.4754, 0.6766], ["O", 0.4894, 0.2595, 0.8498], ["Y", 0.3152, 0.4582, 0.6742], ["O", 0.8338, 0.1776, 0.9621], ["O", 0.1905, 0.5128, 0.7711], ["O", 0.8623, 0.2809, 0.7871], ["O", 0.3805, 0.4915, 0.8505], ["Dy", 0.3027, 0.6353, 0.8637], ["Y", 0.0674, 0.3791, 0.7338], ["Dy", 0.5781, 0.4932, 0.7423], ["Dy", 0.5841, 0.5027, 0.8599], ["O", 0.3099, 0.1566, 0.644], ["O", 0.6482, 0.8252, 0.6434], ["O", 0.795, 0.9137, 0.794], ["O", 0.1606, 0.2704, 0.7023], ["O", 0.1133, 0.3434, 0.8998], ["O", 0.8541, 0.4313, 0.9114], ["O", 0.5919, 0.1427, 0.7037], ["Y", 0.4106, 0.0115, 0.7361], ["O", 0.9658, 0.0776, 0.8525], ["O", 0.5749, 0.4929, 0.8086], ["Dy", 0.6772, 0.2487, 0.8139], ["O", 0.68, 0.3518, 0.9654], ["O", 0.3079, 0.0944, 0.7051], ["O", 0.4876, 0.0198, 0.6427], ["Y", 0.0237, 0.6262, 0.9332], ["Y", 0.3138, 0.4818, 0.9329], ["Dy", 0.7432, 0.2533, 0.7411], ["Y", 0.4232, 0.8425, 0.9294], ["O", 0.4881, 0.858, 0.8789], ["O", 0.8295, 0.6574, 0.6452], ["O", 0.1457, 0.3211, 0.6428], ["O", 0.8322, 0.9002, 0.9069], ["Y", 0.7287, 0.9507, 0.8704], ["O", 0.2319, 0.6439, 0.9101], ["O", 0.3596, 0.36, 0.7614], ["Y", 0.6813, 0.6882, 0.6735], ["O", 0.2644, 0.0471, 0.7716], ["O", 0.1836, 0.8232, 0.9633], ["O", 0.337, 0.6471, 0.6434], ["O", 0.504, 0.6031, 0.7085], ["O", 0.404, 0.8469, 0.7017], ["Y", 0.4978, 0.2313, 0.6729], ["O", 0.8031, 0.1463, 0.6427], ["O", 0.1995, 0.2484, 0.8128], ["O", 0.8552, 0.6616, 0.9629], ["Dy", 0.6716, 0.2074, 0.9337], ["O", 0.9273, 0.4867, 0.7466], ["Y", 0.2136, 0.0109, 0.934], ["Dy", 0.9223, 0.3516, 0.8751], ["O", 0.1735, 0.8432, 0.6422], ["O", 0.7206, 0.0808, 0.8316], ["Dy", 0.1855, 0.1486, 0.7393], ["O", 0.9922, 0.001, 0.6446], ["Dy", 0.7031, 0.6979, 0.9351], ["Y", 0.7788, 0.7009, 0.8023], ["O", 0.8344, 0.4306, 0.8384], ["O", 0.8926, 0.3001, 0.7004], ["Dy", 0.3459, 0.5027, 0.8001], ["O", 0.5036, 0.4981, 0.6454], ["O", 0.5158, 0.6902, 0.7743], ["O", 0.7865, 0.1417, 0.8989], ["O", 0.3353, 0.7322, 0.8191], ["Dy", 0.0064, 0.7199, 0.7418], ["Y", 0.0113, 0.5051, 0.8007], ["Y", 0.2134, 0.7053, 0.672], ["O", 0.5186, 0.0112, 0.9639], ["Dy", 0.9471, 0.1417, 0.8055], ["O", 0.7759, 0.9399, 0.696], ["Y", 0.3943, 0.2361, 0.7994], ["Y", 0.8152, 0.9199, 0.7422], ["O", 0.6529, 0.832, 0.9618], ["O", 0.1526, 0.3244, 0.963], ["O", 0.766, 0.7355, 0.8513], ["O", 0.4596, 0.0394, 0.8119], ["O", 0.2139, 0.5488, 0.7042], ["O", 0.5226, 0.5722, 0.9035]]}, "definitions": "The barrier for holes is the channel's valence edge less the insulator's, and that for electrons is the insulator's conduction edge less the channel's. By our own rule, the glass's valence edge passes over one filled level for every 20 anions, which in oxides usually puts it 0.2 to 0.7 eV under the highest, and with nitrogen can put it further. Its conduction edge passes over up to as many empty levels that are spread over fewer than ten atoms.", "notes_on_the_results": {"caveats": ["Half or more of this design's stacks partly crystallised, so its mean barriers aren't those of a wholly amorphous insulator."]}, "run_times": ["r²SCAN and HSE06 on the channel's crystal in our DFT code (8 atoms): 8 s on 16 vCPUs (Intel Xeon).", "melt, quench and vibrations of the glass with PET-MAD, 6 runs (100 atoms): 1,323 to 1,391 s each on 4 vCPUs (AMD EPYC, Intel Xeon).", "r²SCAN relaxation of the glass in our DFT code, 6 runs (100 atoms): 88 to 778 s each on 16 vCPUs (AMD EPYC, Intel Xeon).", "levels of the glass in our DFT code, once with HSE06 and twice with dielectric-dependent PBE0, 6 runs (100 atoms): 237 to 447 s each on 16 vCPUs (AMD EPYC, Intel Xeon).", "melt and quench of the insulator on the channel with PET-MAD, 10 runs (275 atoms): 742 to 2,177 s each on 16 vCPUs (AMD EPYC, Intel Xeon).", "r²SCAN relaxation of the stack in our DFT code, 10 runs (371 atoms): 262 to 1,004 s each on 16 vCPUs (AMD EPYC, Intel Xeon)."]}